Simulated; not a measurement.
{"formula": "BaTe3O7", "space_group": "P2_1/c", "property": "electronic permittivity and Born charges", "method": {"name": "HSE06 perturbation theory, with the ions held, on the structure from r²SCAN", "program": "dft", "known_error": "In our tests of HSE06 on 19 crystals without moments, the electronic permittivity was typically 2% from the measured one, and at worst 35% too low."}, "notes": ["The indices and the reflectance, at normal incidence, hold well below the gap and above the vibrations, and the polarisability is by Clausius and Mossotti's relation. A single permittivity is a mean over directions, and the single index and the reflectance follow from the mean electronic permittivity. The principal indices are listed lowest first, and the birefringence is their spread.", "Tensors have x along a and y in the plane of a and b, and a Born tensor is that of the atom at its site's listed position, with a row for each direction of the field. An element's sites are numbered in the structure's order.", "The structure's stability wasn't tested in HSE06.", "The values leave out spin–orbit coupling.", "The remaining notes are on the crystal's structure and ground state.", "The gap in r²SCAN is typically 20 to 30% too narrow, by our tests."], "values": {"electronic_permittivity": 3.93, "refractive_index": 1.98, "principal_refractive_indices": [1.892, 1.979, 2.07], "birefringence": 0.179, "reflectance_below_the_gap": 0.108, "electronic_polarisability_Å3_per_formula_unit": 21.6, "electronic_permittivity_tensor": [[3.88, 0, -0.35], [0, 3.92, 0], [-0.35, 0, 3.98]], "born_charges_e": [{"site": "Ba", "mean": 2.93, "tensor": [[3.27, 0.11, 0.18], [-0.02, 2.63, 0.12], [0.34, 0.06, 2.88]]}, {"site": "Te1", "mean": 3.95, "tensor": [[2.81, 0.03, -1.12], [0.04, 4.94, -0.79], [-0.69, -1.79, 4.11]]}, {"site": "Te2", "mean": 3.85, "tensor": [[3.98, -1.56, -0.52], [-1.01, 4.87, -0.04], [-1.36, 0.23, 2.7]]}, {"site": "Te3", "mean": 4.02, "tensor": [[4.2, -0.3, -0.74], [-0.44, 2.27, 0.37], [-0.43, -0.11, 5.59]]}, {"site": "O1", "mean": -1.8, "tensor": [[-2.48, -0.18, 0.22], [-0.47, -1.48, -0.15], [0.19, -0.26, -1.46]]}, {"site": "O2", "mean": -2.22, "tensor": [[-2.16, -0.58, 0.18], [-0.66, -2.73, 0.85], [0.45, 0.9, -1.76]]}, {"site": "O3", "mean": -2.24, "tensor": [[-1.95, 0.97, 0.33], [1.05, -2.76, -0.5], [0.38, -0.52, -2.02]]}, {"site": "O4", "mean": -1.95, "tensor": [[-2.06, -0.18, 0.99], [-0.26, -1.4, -0.11], [0.75, 0.02, -2.38]]}, {"site": "O5", "mean": -2.38, "tensor": [[-1.15, -0.07, -0.18], [0.18, -2.45, -0.49], [-0.06, -1.57, -3.53]]}, {"site": "O6", "mean": -1.95, "tensor": [[-1.36, 0.36, 0.25], [0.07, -1.57, -0.04], [-0.19, -0.82, -2.91]]}, {"site": "O7", "mean": -2.22, "tensor": [[-3.12, -1.58, 0.4], [-0.67, -2.33, 0.03], [0.61, 0.25, -1.21]]}]}, "structure": {"cell": {"a": 10.303, "b": 5.29, "c": 15.704, "beta": 121.15}, "sites": [["Ba", "4e", 0.0803, 0.2404, 0.3949], ["Te", "4e", 0.2356, 0.2281, 0.2079], ["Te", "4e", 0.3129, 0.7399, 0.1066], ["Te", "4e", 0.4235, 0.6952, 0.9074], ["O", "4e", 0.063, 0.2145, 0.7118], ["O", "4e", 0.1585, 0.5236, 0.0961], ["O", "4e", 0.1585, 0.0285, 0.0886], ["O", "4e", 0.2441, 0.7293, 0.4725], ["O", "4e", 0.2569, 0.6279, 0.7692], ["O", "4e", 0.3959, 0.1456, 0.4343], ["O", "4e", 0.4198, 0.1156, 0.6202]], "relaxed_in": "r²SCAN", "starting_structure": "a measured one from the Crystallography Open Database"}, "ground_state": {"method": "r²SCAN", "program": "dft", "energy_above_hull_meV_per_atom": 0, "magnetic_order": "none"}, "run_times": {"this_property": ["HSE06 single point (44 atoms, 4 k-points): 36 s on 16 vCPUs (Intel Xeon).", "HSE06 DFPT permittivity and Born charges with their ground state (44 atoms, 4 k-points, further k-points of its own for the field's response): 3.1 min on 32 vCPUs (Intel Xeon).", "Together these used 1.8 vCPU-hours."]}}